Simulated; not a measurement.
{"formula": "ScMgZn3", "space_group": "Cmcm", "property": "Bader charges", "method": {"name": "r²SCAN, with Bader's analysis of the density", "program": "our DFT code", "known_error": "In our tests on over 100 crystals, our DFT code's and VASP's mean charges of an element differed by 0.01 e in the median, and by about 0.3 e at most, in perchlorates, where our DFT code's match a calculation with all the electrons."}, "notes": ["Sites are numbered by element in the order of the structure's list, and are given only where an element's atoms differ by 0.05 e or more.", "A Bader charge is not an oxidation state: in a salt it's usually smaller, and in an alloy it also counts how the atoms share the space.", "Our own script averages the atoms' charges, and gives any maximum of the density on a bond between two like atoms of a non-metal or metalloid to those atoms.", "Electrons between the atoms, as in an electride, count as an atom's unless the density has a maximum there."], "structure": {"cell": {"a": 3.169, "b": 25.23, "c": 4.341}, "sites": [["Sc", "4c", 0, 0.0739, 0.25], ["Mg", "4c", 0, 0.7851, 0.25], ["Zn", "4c", 0, 0.3781, 0.25], ["Zn", "4c", 0, 0.476, 0.25], ["Zn", "4c", 0, 0.6724, 0.25]], "relaxed_in": "r²SCAN", "starting_structure": "a calculated one from the Alexandria database"}, "values": {"mean_charges_e": {"Sc": 1.5, "Mg": 1.47, "Zn": -0.99}, "charges_of_unlike_sites_e": {"Zn1": -0.82, "Zn2": -0.73, "Zn3": -1.43}, "mean_basin_volumes_Å3": {"Sc": 11.9, "Mg": 7.3, "Zn": 22.5}}, "ground_state": {"method": "r²SCAN", "program": "our DFT code", "energy_above_hull_meV_per_atom": 25, "magnetic_order": "none"}, "run_times": {"this_property": ["Our DFT code, r²SCAN single point with Bader charges (10 atoms, 720 k-points): 14 s on 16 vCPUs (AMD EPYC)."]}}